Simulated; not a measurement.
{"formula": "K3Y3TcO8", "space_group": "R-3m", "property": "effective masses", "method": {"name": "r²SCAN without spin–orbit coupling or phonons, as the bare bands' conductivity masses, averaged over each edge's carriers at 300 K", "program": "The DFT code and BoltzTraP2 26.3.1"}, "notes": ["A carrier's mass is the harmonic mean over directions.", "The distance to the next band is the least at one k-point, among the states within 0.1 eV of the edge.", "The masses are averaged over magnetic domains.", "The moments are held in their order, which a real crystal may have lost at 300 K. Another order, even of nearly the same energy, can halve or double a heavy mass.", "The remaining notes are on the crystal's structure and ground state.", "r²SCAN can choose the wrong magnetic order, or give one to a crystal that really has none."], "caution": "Some of these results are doubtful; see the notes after them.", "structure": {"cell": {"a": 6.726, "c": 18.643}, "sites": [["K", "9d", 0.5, 0, 0.5], ["Y", "9e", 0.5, 0, 0], ["Tc", "3a", 0, 0, 0], ["O", "6c", 0, 0, 0.2723], ["O", "18h", 0.1525, 0.8475, 0.0578]], "relaxed_in": "r²SCAN", "starting_structure": "a calculated one from the Alexandria database"}, "values": {"electron_mass_mₑ": 5.4, "electron_masses_by_direction_mₑ": {"in the ab plane": 4.5, "along c": 9.2}, "electron_density_of_states_mass_mₑ": 5.3, "effective_density_of_conduction_states_at_300_K_per_cm3": 3e+20, "distance_to_the_next_conduction_band_of_its_spin_eV": 0.1, "hole_mass_mₑ": 3.1, "hole_masses_by_direction_mₑ": {"in the ab plane": 2.4, "along c": 7.0}, "hole_density_of_states_mass_mₑ": 4.2, "effective_density_of_valence_states_at_300_K_per_cm3": 2.1e+20, "distance_to_the_next_valence_band_of_its_spin_eV": 0.08}, "ground_state": {"method": "r²SCAN", "program": "dft", "energy_above_hull_meV_per_atom": 21, "magnetic_order": "antiferromagnetic"}, "notes_on_the_results": {"notes": ["The magnetic cell is twice as large as the crystal's primitive cell. That folds the bands, so the next band can be the same one, brought from another wavevector.", "The remaining notes are on the crystal's structure and ground state.", "Without a U, the gap in r²SCAN of a compound with moments on an open d shell can be several times too narrow."], "on_the_method": {"known_error": "We have no test on magnets or on bands as narrow as its electrons' and holes', whose masses depend strongly on the functional, and whose real carriers often hop as small polarons."}}, "run_times": {"this_property": ["r²SCAN single point with band energies, 5 runs (30 atoms, 100 k-points, spin-polarised): from 25 s (bands at 39 k-points) to 6.0 min (bands at 320 k-points) on 16 vCPUs, summing to 15 min.", "BoltzTraP2, band interpolation and Boltzmann transport (30 atoms, 12 bands, 416 irreducible k-points): 6 s on 4 vCPUs (AMD EPYC).", "Together these used 4.0 vCPU-hours."]}}